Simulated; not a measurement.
{"formula": "Tl2InPaTe4", "space_group": "P2/m", "property": "band gap", "method": {"name": "HSE06, without phonons or spin–orbit coupling", "program": "dft", "known_error": "In our tests HSE06 left no gap in two magnets that are measured to have one of about 1 eV or more."}, "notes": ["The calculation keeps the crystal's symmetry, so it could miss a gap that needs orbitals or charges to order, or atoms to pair.", "The remaining notes are on the crystal's structure and ground state.", "Few compounds of Pa have been made, so a missing competing phase is likelier than usual.", "A partly filled 5f shell has several states in r²SCAN, and a calculation can end in one that is up to 0.1 eV per atom above the lowest, with another gap and another ranking of the magnetic orders. In our tests, r²SCAN's volumes for metals with moments on uranium, plutonium or americium ran from 6% too small to 15% too large.", "The ground state's moments on protactinium are the spins alone, without the orbital moments that spin–orbit coupling brings. The real moments on protactinium, and their order, may be quite different, and in many such metals they vanish.", "DFT can miss strong correlation in the 5f bands of protactinium, so the real states at the Fermi level may be quite different.", "r²SCAN+rVV10 can give a metal moments that are too large, or that the real one lacks, and can choose the wrong order."], "caution": "The crystal's structure or ground state is in some doubt; see the notes after the results.", "values": {"band_gap_eV": 0.0, "sizes_of_the_largest_moments_within_atomic_spheres_μB": {"Pa": 0.88}}, "structure": {"cell": {"a": 7.972, "b": 4.304, "c": 8.344, "beta": 106.86}, "sites": [["Tl", "1a", 0, 0, 0], ["Tl", "1e", 0.5, 0.5, 0], ["In", "1f", 0, 0.5, 0.5], ["Pa", "1g", 0.5, 0, 0.5], ["Te", "2m", 0.2474, 0, 0.7144], ["Te", "2n", 0.2675, 0.5, 0.2805]], "relaxed_in": "r²SCAN+rVV10", "starting_structure": "a calculated one from the Alexandria database"}, "ground_state": {"method": "r²SCAN+rVV10", "program": "dft", "energy_above_hull_meV_per_atom": 49, "band_gap_eV": 0.0, "band_gap_with_spin_orbit_eV": 0.0, "magnetic_order": "antiferromagnetic", "kind_of_order_is_decided_in_this_method": false}, "notes_on_the_results": {"notes": ["The remaining notes are on the crystal's structure and ground state.", "The magnetic order is undecided, since the lowest states are too close to rank with confidence."]}, "run_times": {"this_property": ["HSE06 single point with band energies, 2 runs (16 atoms, 30 k-points, bands at 9 k-points, spin-polarised): 22 to 25 min each on 32 vCPUs (Intel Xeon).", "PBEsol+U single point, 4 runs (16 atoms, 6 k-points, spin-polarised): 14 s to 2.5 min each on 4 vCPUs (Intel Xeon), summing to 4.2 min.", "PBEsol+U search for the lowest filling of the orbitals (16 atoms, 6 k-points, spin-polarised, light settings): 3.5 min on 4 vCPUs (Intel Xeon).", "Together these used 25 vCPU-hours."]}}